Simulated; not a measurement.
{"formula": "Ni2.667Zn0.333V2O8", "space_group": "Cmce", "property": "random alloy", "of": {"alloy": "(Ni1-xZnx)3V2O8", "x": 0.111}, "method": {"name": "r²SCAN+U (U = 2.4 eV on Ni and 1 eV on V) on a special quasirandom cell of 78 atoms, at 0 K and without the entropy of mixing; the gap is HSE06's without spin–orbit coupling, from that cell's highest filled level to its lowest empty one", "program": "The DFT code, and icet 4.0 for the arrangement", "known_error": "In our tests on 44 magnetic insulators of 3d metals, HSE06 missed the measured gap, mostly an edge of absorption, by 0.7 eV on average, and was usually too wide."}, "notes": ["The gap is that of one small arrangement, whose outermost levels may lie on a few atoms, so it can differ in a larger cell.", "In our tests two codes' mixing energies differed by up to 1.3 meV per atom, which here would be 0.06 eV in the interaction parameter.", "r²SCAN+U can choose the wrong magnetic order for an end member, or give one to a crystal that really has none.", "The cell holds only 2 Zn atoms, so it is a rough stand-in for a random alloy.", "The distances are means over each shared site's 6 nearest atoms.", "Zn could take 2 kinds of site, and which it prefers wasn't sought.", "The formation energy is relative to Ni's fitted energy, hcp Zn, V's fitted energy and O₂'s fitted energy."], "values": {"band_gap_eV": 3.93, "mixing_energy_meV_per_atom": 0.2, "interaction_parameter_eV_per_shared_site": 0.008, "formation_energy_eV_per_atom": -1.916, "net_spin_moment_μB_per_atom": null, "mean_sizes_of_spin_moments_in_atomic_spheres_μB": {"Ni": 1.68}, "density_g_per_cm3": 4.86, "volume_Å3_per_atom": 10.73, "volume_above_vegards_law_percent": 0.0, "mean_nearest_neighbour_distances_Å": {"Ni–O": 2.06, "Zn–O": 2.09}}, "structure": {"cell": {"a": 5.935, "b": 11.416, "c": 8.238}, "sites": [[{"Ni": 0.889, "Zn": 0.111}, "4a", 0, 0, 0], [{"Ni": 0.889, "Zn": 0.111}, "8e", 0.25, 0.1307, 0.25], ["V", "8f", 0, 0.124, 0.6188], ["O", "8f", 0, -0.0004, 0.246], ["O", "8f", 0, 0.2489, 0.2296], ["O", "16g", 0.2332, 0.1188, 0.4993]], "relaxed_in": "r²SCAN+U", "starting_structure": "one between the relaxed Ni3V2O8 and Zn3V2O8, both begun in the structure of Ni3V2O8, which is a measured one from the Crystallography Open Database"}, "ground_state": {"method": "r²SCAN+U", "program": "dft", "energy_above_hull_meV_per_atom": 0}, "notes_on_the_results": {"notes": ["The cell's spins were started in the ferrimagnetic order that was found for Ni3V2O8. No other start was tried, so a lower state may exist, and a real alloy's spins may be disordered. The mixing energy is taken from each end member's own lowest state, which for Zn3V2O8 has no moments.", "The cell's net moment of 0.15 μB per atom doesn't count as a value, since it depends on how this one arrangement shares the atoms between the two directions of spin.", "The structure is the supercell's average, in Ni3V2O8's symmetry, and the atoms lie up to 0.06 Å from its sites. A learned potential took the relaxation's first steps, and DFT finished it."]}, "run_times": {"this_property": ["The learned potential PET-OMat, first guess at the structure, which DFT may not use, 2 runs (26 atoms): 10 s each on 4 vCPUs.", "r²SCAN+U single point, 11 runs (26 atoms): from 9 s (45 k-points, light settings) to 3.4 min (160 k-points, spin-polarised) on 4 vCPUs, summing to 8.0 min.", "r²SCAN+U single point, 15 runs (spin-polarised, light settings): from 10 s (26 atoms, 45 k-points) to 37 s (52 atoms, 24 k-points) on 16 vCPUs, summing to 5.0 min.", "r²SCAN+U relaxation (26 atoms, 45 k-points, spin-polarised, 6 steps): 1.9 min on 4 vCPUs (AMD EPYC 7R43).", "r²SCAN+U single point with band energies (26 atoms, 160 k-points, bands at 64 k-points, spin-polarised): 2.6 min on 4 vCPUs (Intel Xeon Platinum 8259CL).", "r²SCAN+U single point with band energies, 2 runs (26 atoms, 160 k-points, spin-polarised): 17 s (bands at 27 k-points) and 31 s (bands at 17 k-points) on 16 vCPUs.", "r²SCAN+U single point (26 atoms, 45 k-points, spin-polarised): 19 s on 4 vCPUs (AMD EPYC).", "r²SCAN+U single point, 2 runs: 36 s (26 atoms, 144 k-points) and 4.3 min (78 atoms, 48 k-points, spin-polarised) on 16 vCPUs (Intel Xeon).", "r²SCAN+U relaxation, 2 runs: 14 s (26 atoms, 45 k-points, 6 steps) and 4.1 min (78 atoms, 3×3×3 k-mesh, spin-polarised, 5 steps) on 16 vCPUs (Intel Xeon).", "r²SCAN+U single point with band energies, 5 runs: from 9 s (26 atoms, 144 k-points, bands at 20 k-points) to 7.2 min (78 atoms, 48 k-points, bands at 29 k-points, spin-polarised) on 16 vCPUs (Intel Xeon), summing to 14 min.", "The learned potential PET-OMat, relaxations of the shaken end members, with the choice of their supercell (78 atoms): 34 s on 4 vCPUs (Intel Xeon).", "icet and the learned potential PET-OMat, search for a special quasirandom structure, and its relaxation to start DFT from (78 atoms): 33 s on 4 vCPUs (Intel Xeon).", "HSE06 single point with band energies (78 atoms, 8 k-points, bands at 2 k-points, spin-polarised): 4.5 min on 32 vCPUs (Intel Xeon).", "Together these used 11 vCPU-hours.", "Its runs, timed or not, include those on its pure end members."]}}